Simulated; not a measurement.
{"formula": "LaH2", "space_group": "Fm-3m", "property": "relaxed structure and ground state", "method": {"name": "SCAN", "program": "VASP 6.6.1", "in_general": "The crystal is relaxed with density functional theory in VASP, a plane-wave PAW code, using SCAN, a meta-GGA functional, with spin. DFT starts from a learned potential's guess (PET-MAD or PET-OMat) where that lies near the starting structure, and from the starting structure too where the guess goes far. A few collinear magnetic orders are tried wherever a moment survives, and the relaxation keeps the starting symmetry unless such an order lowers it. All this is at 0 K, for perfectly ordered crystals, without zero-point energy, spin–orbit coupling, a Hubbard U or long-range dispersion forces. VASP gives the energies, forces and stresses, and our own optimiser moves the atoms and the cell, with the stress corrected for the finite cutoff."}, "structure": {"cell": {"a": 5.656}, "sites": [["La", "4a", 0, 0, 0], ["H", "8c", 0.25, 0.25, 0.25]], "relaxed_in": "SCAN", "starting_structure": "a measured one from the Crystallography Open Database", "before_relaxation": {"space_group": "Fm-3m", "cell": {"a": 5.658}, "sites": [["La", "4a", 0, 0, 0], ["H", "8c", 0.25, 0.25, 0.25]]}}, "values": {"volume_Å3_per_atom": 15.08, "density_g_per_cm3": 5.17, "formation_energy_eV_per_atom": -0.745, "band_gap_eV": 0.0, "magnetic_order": "none"}, "measured": ["Measured at an unlisted temperature: a = 5.658 Å (Zeitschrift für Physikalische Chemie (Frankfurt Am Main) 114, 45, 1979; COD 1538926). The relaxed volume is 0.1% smaller."], "notes_on_the_results": {"notes": ["Relaxed LaH₂: space group Fm-3m, 3 atoms in the primitive cell, 15.08 Å³ per atom, 5.17 g/cm³", "Neighbours: La has 8 H at 2.45 Å and 12 La at 4.00 Å [LaH₈ cube]. H has 4 La at 2.45 Å.", "Formation energy: −0.745 eV per atom, from double hcp La (space group P6_3/mmc) and H₂ molecules.", "Magnetism: no moments. Weak ones appear on a coarse mesh of k-points, but not on the finest.", "Band gap (SCAN): none, so it is a metal. The density of states at the Fermi level, averaged over about 0.1 eV, is 0.30 per eV per atom."]}, "run_times": {"this_calculation": ["VASP, SCAN single point, 3 runs (3 atoms, light settings): from 20 s (8×8×8 k-mesh) to 10 min (8×8×8 k-mesh, spin-polarised) on 4 vCPUs, summing to 11 min.", "The learned potential PET-OMat, finite-difference Hessian to precondition DFT's relaxation, 3 runs (3 atoms): 7 to 10 s each on 4 vCPUs (Intel Xeon), summing to 26 s.", "VASP, SCAN relaxation, 3 runs (3 atoms, spin-polarised, 3 steps): from 7.4 min (13×13×13 k-mesh) to 30 min (432 k-points) on 4 vCPUs, summing to 63 min.", "VASP, SCAN single point with band energies (3 atoms, 1,024 k-points, bands at 96 k-points): 53 s on 4 vCPUs (AMD EPYC).", "Together these used 5.0 vCPU-hours."]}}